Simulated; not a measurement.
{"formula": "AgC3O4N", "space_group": "Pbca", "property": "refractive index and optical absorption", "method": {"name": "r²SCAN by independent particles, moved to HSE06's gap, without excitons, local fields, phonons or spin–orbit coupling", "program": "dft", "known_error": "In our tests on 54 crystals with direct gaps over 1.2 eV, it missed the refractive index measured below the gap by 3% on average, while Abbe numbers were about a quarter too high, and absorption near the edge was often only half the measured."}, "notes": ["Local fields, which are strong in a molecule or a molecular ion, would lower the index most along its bonds, and can halve the birefringence, though they hardly changed a carbonate's.", "The onsets share the error of HSE06's gap. In our tests on 80 compounds of Cu or Ag, HSE06 missed the measured gap by 0.35 eV on average, and was usually too narrow.", "The remaining notes are on the crystal's structure and ground state.", "r²SCAN puts Cu's and Ag's filled d levels too high, so such a compound's gap is typically 0.8 to 1.5 eV too narrow, and can close."], "structure": {"cell": {"a": 7.051, "b": 15.008, "c": 7.672}, "sites": [["Ag", "8c", 0.0802, 0.2083, 0.1002], ["C", "8c", 0.0145, 0.5956, 0.0377], ["C", "8c", 0.0707, 0.0296, 0.3304], ["C", "8c", 0.0768, 0.5628, 0.8742], ["O", "8c", 0.0155, 0.6748, 0.0843], ["O", "8c", 0.1312, 0.6089, 0.5929], ["O", "8c", 0.1366, 0.0616, 0.1959], ["O", "8c", 0.2319, 0.6928, 0.8045], ["N", "8c", 0.1504, 0.6234, 0.7502]], "relaxed_in": "r²SCAN", "starting_structure": "a measured one from the Crystallography Open Database"}, "values": {"refractive_index_at_long_wavelengths": 2.1, "electronic_permittivity": 4.42, "refractive_index_at_589_nm": 2.28, "refractive_index_at_589_nm_by_polarisation": {"along a": 1.83, "along b": 2.49, "along c": 2.47}, "birefringence_at_long_wavelengths": 0.508, "birefringence_at_589_nm": 0.651, "abbe_number": null, "onset_of_direct_absorption_at_1_per_μm_eV": 2.58, "onset_above_band_gap_eV": 0.12, "onset_of_direct_absorption_at_10_per_μm_eV": 3.07, "direct_absorption_at_589_nm_per_μm": 0, "efficiency_of_an_ideal_solar_cell_0.5_μm_thick_by_direct_absorption_percent": 10.8}, "ground_state": {"method": "r²SCAN", "program": "dft", "energy_above_hull_meV_per_atom": 613, "magnetic_order": "none"}, "notes_on_the_results": {"notes": ["Every transition is moved up by 1.14 eV, which makes the least direct gap 2.46 eV, as in HSE06. That is also its band gap.", "The transition across r²SCAN's least direct gap, at Γ, is forbidden or nearly so: its Kane energy 2|p|²/m is under 0.01 eV. The first transition at that point whose mean Kane energy is 1 eV or more lies 1.25 eV higher.", "Some polarisation reaches 1 per μm at 2.52 eV, and at 2.71 eV all of them do, a spread of 0.19 eV. By axis, it is first reached at 2.68 eV along a, 2.71 eV along b and 2.52 eV along c.", "Up to 9 eV, the mean ε₂, smoothed, has peaks of 6.8 at 3.8 eV, 1.7 at 6.0 eV and 3.4 at 7.4 eV.", "The mean index rises by 0.2553 from 656 to 486 nm, for an Abbe number of 5.0, which doesn't count, since the crystal absorbs at or near those wavelengths.", "Sunlight (AM1.5G) offers 6.7 mA/cm² above the band gap of 2.46 eV, of which a film 500 nm thick on a mirror, with no reflection at its front, absorbs 5.5. With only the radiative loss of a perfect absorber with that gap, a film's efficiency would be 10.8%."]}, "run_times": {"this_property": ["HSE06 single point with band energies (72 atoms, 12 k-points, bands at 6 k-points): 74 s on 32 vCPUs (AMD EPYC).", "r²SCAN single point with independent-particle optics, 2 runs (72 atoms, 24 k-points): 46 s (1 k-point for the optics, 88 empty bands) and 18 min (187 empty bands) on 16 vCPUs (AMD EPYC).", "Together these used 5.6 vCPU-hours."]}}